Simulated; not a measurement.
{"formula": "NaPdIO6", "space_group": "P-31c", "property": "spin–orbit splittings at the band edges", "method": {"name": "r²SCAN with spin–orbit coupling", "program": "dft", "known_error": "In our tests on 11 semiconductors with no atom heavier than tellurium, r²SCAN's split-off energies were typically 5% under the measured ones (in Carrier and Wei, arXiv:cond-mat/0403409), while its gaps are usually too narrow, and its spin splittings have had only one test against measurement (Sakano et al., arXiv:1205.3005)."}, "notes": ["The bands, and so the gap, were made self-consistent with spin–orbit coupling, with no atom moved.", "The crystal has an inversion, which with time reversal keeps every level twofold, so no band's spins are split.", "Coordinates of k are in the reciprocal axes of the conventional cell.", "The remaining notes are on the crystal's structure and ground state.", "In our tests on compounds of Rh, Ir, Pd, Pt or Au with oxygen or a halogen, the gap in r²SCAN was typically 30 to 50% narrower than HSE06's, which may itself be too wide."], "values": {"r²SCAN_gap_without_the_coupling_eV": 2.14, "r²SCAN_gap_with_the_coupling_eV": 2.12, "valence_top_at": "near k = (0.67, −0.33, 0.33)", "conduction_bottom_at": "near k = (0.33, 0.29, 0.21)", "valence_spin_splitting_meV": 0, "valence_spin_splitting_coefficient_α_eV_Å": 0, "conduction_spin_splitting_meV": 0, "conduction_spin_splitting_coefficient_α_eV_Å": 0}, "structure": {"cell": {"a": 5.13, "c": 10.242}, "sites": [["Na", "2b", 0, 0, 0], ["Pd", "2c", "1/3", "2/3", 0.25], ["I", "2d", "2/3", "1/3", 0.25], ["O", "12i", 0.015, 0.3743, 0.646]], "relaxed_in": "r²SCAN", "starting_structure": "a calculated one from the Alexandria database"}, "ground_state": {"method": "r²SCAN", "program": "dft", "energy_above_hull_meV_per_atom": 0, "magnetic_order": "none"}, "notes_on_the_results": {"notes": ["Without the coupling, neither edge is a threefold level that lies clear of the other bands, so no split-off energy is given."]}, "run_times": {"this_property": ["r²SCAN+SOC single point with band energies (18 atoms, 48 k-points, with a search for the band edges over many further k-points): 16 s on 16 vCPUs (Intel Xeon)."]}}